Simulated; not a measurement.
{"formula": "AgMnCl3", "space_group": "R-3", "property": "Bader charges", "method": {"name": "r²SCAN+U (U = 1.7 eV on Mn), with Bader's analysis of the density", "program": "our DFT code", "known_error": "In our tests on over 100 crystals, our DFT code's and VASP's mean charges of an element differed by 0.01 e in the median, and by about 0.3 e at most, in perchlorates, where our DFT code's match a calculation with all the electrons."}, "notes": ["A Bader charge is not an oxidation state: in a salt it's usually smaller, and in an alloy it also counts how the atoms share the space.", "Our own script averages the atoms' charges, and gives any maximum of the density on a bond between two like atoms of a non-metal or metalloid to those atoms.", "The remaining notes are on the crystal's structure and ground state.", "In our tests on five chlorides and bromides, the gap in r²SCAN with a U was up to 1.5 eV too narrow.", "r²SCAN+U can choose the wrong magnetic order, or give one to a crystal that really has none."], "values": {"mean_charges_e": {"Ag": 0.64, "Mn": 1.46, "Cl": -0.7}, "mean_basin_volumes_Å3": {"Ag": 20.4, "Mn": 11.4, "Cl": 27.4}}, "structure": {"cell": {"a": 6.594, "c": 18.2}, "sites": [["Ag", "6c", 0, 0, 0.1384], ["Mn", "6c", 0, 0, 0.3392], ["Cl", "18f", 0.0094, 0.3709, 0.9204]], "relaxed_in": "r²SCAN+U (U = 1.7 eV on Mn)", "starting_structure": "a calculated one, made by putting other elements into a structure from the Materials Project or the Crystallography Open Database and relaxing it with the learned potential PET-OMat"}, "ground_state": {"method": "r²SCAN+U", "program": "our DFT code", "energy_above_hull_meV_per_atom": 7, "magnetic_order": "antiferromagnetic"}, "run_times": {"this_property": ["Our DFT code, r²SCAN+U single point with Bader charges (20 atoms, 98 k-points, spin-polarised): 15 s on 16 vCPUs (AMD EPYC)."]}}